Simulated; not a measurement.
{"formula": "SrLa3Al8", "space_group": "P3m1", "property": "plasma frequency and Fermi velocity", "method": {"name": "r²SCAN", "program": "The DFT code and BoltzTraP2 26.3.1", "known_error": "In our tests on 28 metals, its plasma frequencies missed the measured ones by 13% in the median and were mostly too high, most of all in the magnets Fe and FeSn, at 1.7 and 2.6 times the measured."}, "notes": ["BoltzTraP2 interpolated the bands from 1748 irreducible k-points. The sums over the Fermi surface are at 300 K, without spin–orbit coupling. The plasma frequency is Drude's, unscreened. All electrons are taken to have one mean free path λ, which isn't calculated. Correlations that make electrons heavier are left out."], "caution": "The crystal's structure or ground state is in some doubt; see the notes after the results.", "structure": {"cell": {"a": 5.781, "c": 9.423}, "sites": [["Sr", "1a", 0, 0, 0], ["La", "1a", 0, 0, 0.3642], ["La", "1b", "1/3", "2/3", 0.5055], ["La", "1b", "1/3", "2/3", 0.8642], ["Al", "1c", "2/3", "1/3", 0.4308], ["Al", "1c", "2/3", "1/3", 0.9332], ["Al", "3d", 0.4957, 0.5043, 0.1859], ["Al", "3d", 0.8365, 0.1635, 0.6798]], "relaxed_in": "r²SCAN", "starting_structure": "a calculated one from the Alexandria database"}, "values": {"plasma_frequency_eV": 3.13, "rms_fermi_velocity_1e5_m_per_s": 3.95, "resistivity_times_mean_free_path_1e-16_ohm_m2": 21.8, "lowest_plasma_frequency_eV": 3.08, "highest_plasma_frequency_eV": 3.21, "resistivity_times_mean_free_path_along_best_axis_1e-16_ohm_m2": 21.1, "resistivity_times_mean_free_path_along_worst_axis_1e-16_ohm_m2": 22.1}, "ground_state": {"method": "r²SCAN", "program": "dft", "energy_above_hull_meV_per_atom": 33, "magnetic_order": "none"}, "notes_on_the_results": {"notes": ["The plasma frequency is 3.08 eV in the ab plane and 3.21 along c, with a root mean square of 3.13. On their own k-mesh, these sums have 0.55 states per eV and atom at the Fermi level.", "The resistivity times λ is 22.1 × 10⁻¹⁶ Ω m² in the ab plane and 21.1 along c, with a harmonic mean of 21.8.", "The remaining notes are on the crystal's structure and ground state.", "Another structure of this formula, one from Alexandria in space group R3m, lies 26 meV per atom below the crystal."]}, "run_times": {"this_property": ["r²SCAN single point with band energies, 9 runs (12 atoms, 240 k-points): from 15 s (bands at 101 k-points) to 70 s (bands at 1,748 k-points) on 16 vCPUs (Intel Xeon), summing to 4.8 min.", "BoltzTraP2, band interpolation and Boltzmann transport, 5 runs (12 atoms, 6 bands): from 3 s (40 irreducible k-points) to 21 s (1,748 irreducible k-points) on 4 vCPUs (AMD EPYC), summing to 43 s.", "Together these used 79 vCPU-minutes."]}}